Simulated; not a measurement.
{"property": "adsorption energy", "adsorbate": "MoF6", "adsorbate_name": "molybdenum hexafluoride", "adsorbate_formula": "F6Mo", "surface": "bare wurtzite ZnO(10-10)", "series": ["Adsorption of compounds of Mo on bare wurtzite ZnO(10-10), changing the ligands", "Adsorption of the compounds MF6 on bare wurtzite ZnO(10-10), changing the central atom M", "Adsorption of MoF6 on the bare nonpolar faces of hexagonal semiconductors, changing the compound", "Adsorption of MoF6 on bare oxides, changing the oxide", "Adsorption of MoF6 on wurtzite ZnO(10-10), changing how the surface is ended"], "definition": "The energy of the slab with one adsorbate, less those of the relaxed clean slab and the free adsorbate, so that a negative one means binding. It has no zero-point, thermal or spin–orbit term.", "method": "Plane-wave PAW DFT, with a dipole correction and Gaussian smearing of 0.01 eV, extrapolated to none. r²SCAN+rVV10 relaxed the slabs at a cutoff of 570 eV with the Γ point. rev-vdW-DF2, RPBE-D3, HSE06-D3 and ωB97M-V are self-consistent single points on those structures, at 510 eV (570 for ωB97M-V). D3 is the dftd3 library's, with zero damping for RPBE and Becke–Johnson damping for HSE06. The free adsorbate is in a box, at Γ. The DFT code's cutoffs are the middle of a smooth edge, and its single points have its search for lower electronic states. The slab's runs have no spin, and that with the adsorbate was tested for a magnetic state.", "slab": "The slab was cut from the bulk crystal, with 4 bilayers, of which the lowest 2 are held. Its back is bare and relaxed. Its cell has 64 Zn and 64 O, and one adsorbate on one side, which is 0.75 per nm².", "search": "The learned potential PET-MAD with D3 and another learned potential proposed poses from 240 starts and 48 further moves. DFT took a few steps in 13 trials, and went on to relax 5. The search was for the whole molecule, and didn't look for its reactions, whose products may lie much lower. Starts were put in contact, so a barrier may lie between the gas and a structure here.", "known_errors": "Against 25 measured energies of small molecules on bare MgO, TiO₂ and ZnO, r²SCAN+rVV10 passed our check. It missed them by 0.12 eV on average (20% of their mean), always binding too strongly, and changes between like cases by 0.08 eV (23%). The other methods' errors in the energies were 9% in rev-vdW-DF2, 17% in RPBE-D3, 24% in HSE06-D3 and 19% in ωB97M-V. None of those adsorbates had F or Mo, so this case counts as unchecked. In 76 adsorptions of molecules on silicon and, less often, its oxide and nitride, mostly weak ones, the mean differences from our values corrected to CCSD(T) were 8% (0.05 eV) for r²SCAN+rVV10, 10% for rev-vdW-DF2, 12% for ωB97M-V, 15% for RPBE-D3 and 17% for HSE06-D3. In 70 random cases, two searches that were at least as thorough as this one differed by over 0.05 eV in five (by up to 1.2 eV, or about 50%), and in a sixth only one of them found a minimum with the molecule whole. So a lower structure is missed in a few per cent or more. In 25 cases, 1.3 to 2 times the area moved the energy by 0.02 eV on average (1%), and 0.19 at most. In 27 cases on nine crystalline faces, a slab half as thick again moved it by 0.01 eV on average (1%) and 0.08 at most, but on rutile TiO₂(110) the thickness moved it by up to 0.3 eV (12%).", "adsorption_energy_eV": {"r²SCAN+rVV10": -2.34, "rev-vdW-DF2": -1.72, "RPBE-D3": -1.79, "HSE06-D3": -2.17, "ωB97M-V": -2.38}, "agreement": "The 5 functionals agree on the sign. They span 0.66 eV, or 28% of r²SCAN+rVV10's value.", "lower_product_from_another_start": {"about": "So in r²SCAN+rVV10 the whole adsorbate is at best metastable. The barrier to this wasn't calculated and may be high, and other products may lie lower.", "binding": "It is split into F5MoO (with O from the slab, bonded to the surface's Zn) and F (bonded to the surface's Zn). Within the adsorbate 1 Mo–F bond opened. Within the slab 3 Zn–O bonds opened.", "energy_from_the_same_zero_eV": {"r²SCAN+rVV10": -2.94, "rev-vdW-DF2": -2.49, "RPBE-D3": -2.68, "HSE06-D3": -3.17, "ωB97M-V": -3.3}}, "in_r²SCAN+rVV10": {"geometry": {"about": "A bond here is a distance within 0.4 Å of the sum of two covalent radii, or 0.3 Å with H.", "binding": "Its Mo is bonded to 1 O of the surface; 3 of its F are each bonded to 1 Zn of the surface. Within the slab 1 Zn–O bond opened.", "bonds_to_the_surface": {"adsorbate Mo (which had bonds to 6 F) to surface O (which had bonds to 3 Zn)": {"ang": [1.8], "bond_index_ICOBI": [1.25]}, "adsorbate F (which had bonds to 1 Mo) to surface Zn (which had bonds to 3 O)": {"ang": [2.04, 2.09, 2.09], "bond_index_ICOBI": [0.13, 0.12, 0.12]}}, "height_of_its_lowest_F_over_the_outermost_O_ang": 1.49, "its_most_changed_bonds_free_and_adsorbed_ang": {"Mo–F": [[1.829, 2.063], [1.829, 2.062], [1.829, 2.059], [1.829, 1.854]]}, "largest_move_in_the_slab_but_for_H_ang": {"Zn": 1.03}, "shortest_distance_to_its_periodic_images_ang": 6.8}, "parts_of_the_energy_eV": {"straining_the_slab": 2.87, "straining_the_adsorbate": 3.86, "joining_the_two_in_those_shapes": -9.07}, "rVV10's_term_within_the_whole_eV": -0.42, "bader_charges_e": {"net_on_the_adsorbate's_atoms": -0.63, "at_its_closest_bonds_before_and_after": {"adsorbate Mo (which had bonds to 6 F)": [3.25, 3.1], "surface O (which had bonds to 3 Zn)": [-1.24, -1.04], "adsorbate F (which had bonds to 1 Mo)": [-0.54, -0.7], "surface Zn (which had bonds to 3 O)": [1.25, 1.34]}}, "dipole_of_the_free_adsorbate_debye": 0.0, "shift_of_the_vacuum_level_on_adsorption_eV": 0.67, "structure": {"about": "In Å, from the slab's nearest atom, with z along the outward normal.", "cell_ang": [[12.903, 0.0, 0.0], [0.0, 10.392, 0.0], [0.0, 0.0, 30.0]], "adsorbate": ["Mo 0.00 -0.01 1.80", "F -1.67 0.57 2.26", "F 1.68 0.57 2.25", "F 0.00 -0.80 3.48", "F 0.00 2.03 1.54", "F -1.18 -1.66 1.44", "F 1.18 -1.66 1.44"], "nearest_atoms_of_the_slab": ["O 0.00 0.00 0.00", "Zn 0.00 3.36 -0.02", "Zn 0.00 -2.79 0.13", "Zn 3.11 -1.91 -0.26", "Zn -3.11 -1.91 -0.26", "O 1.59 -2.78 -1.01", "O -1.59 -2.78 -1.01", "O 3.21 -0.06 -0.11", "O -3.21 -0.06 -0.11", "O -1.54 2.54 -0.97", "O 1.54 2.54 -0.97", "Zn 1.69 0.60 -1.00", "Zn -1.69 0.60 -1.00", "O 0.00 5.29 -0.03"]}}, "orbital_levels_from_the_vacuum_eV": {"about": "A thin slab's edges differ from a thick crystal's, and may be those of either face. An empty level within 1.2 eV of the vacuum is left out.", "r²SCAN+rVV10": {"clean_slab_over_the_whole_zone": {"highest_filled": -5.9, "lowest_empty": -4.64}, "free_adsorbate": {"highest_filled": -11.13, "lowest_empty": -6.26}, "with_the_adsorbate_on_the_mesh": {"highest_filled": -6.59, "lowest_empty": -5.44, "shares_of_those_on_the_adsorbate": [0.0, 0.72]}}, "HSE06": {"clean_slab_over_the_whole_zone": {"highest_filled": -6.7, "lowest_empty": -4.16}, "free_adsorbate": {"highest_filled": -12.32, "lowest_empty": -6.09}, "with_the_adsorbate_on_the_mesh": {"highest_filled": -7.4, "lowest_empty": -5.23, "shares_of_those_on_the_adsorbate": [0.0, 0.84]}}}, "runs_below": "They are those on the slab with its adsorbate, and any that ran out of memory. The references' had like inputs, and are left out with their warnings. The first steps were stopped after six on purpose, which the DFT code can call a failure.", "run_times": ["relaxations with a learned potential, and not DFT (135 atoms): 18 s on one shared H100.", "search for poses with the learned potential PET-MAD-S 1.6.0 and D3 (135 atoms): 1,378 s on 16 vCPUs (AMD EPYC).", "r²SCAN+rVV10 first steps from several poses in the DFT code, 4 runs (135 atoms): 371 to 761 s each on 8 vCPUs (AMD EPYC, Intel Xeon).", "r²SCAN+rVV10 relaxation, 3 runs (135 atoms): 44 to 389 s each on 8 vCPUs (AMD EPYC, Intel Xeon).", "r²SCAN+rVV10 single point, 2 runs (135 atoms): 640 to 713 s each on 8 vCPUs (Intel Xeon).", "rev-vdW-DF2 and RPBE single points, 2 runs (135 atoms): 62 to 66 s each on 8 vCPUs (Intel Xeon).", "HSE06 single point, 2 runs (135 atoms): 614 to 1,931 s each on 8 vCPUs (AMD EPYC, Intel Xeon).", "ωB97M-V single point, 2 runs (135 atoms): 1,747 to 2,540 s each on 8 vCPUs (AMD EPYC, Intel Xeon)."]}